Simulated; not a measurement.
{"formula": "La4CoAl", "space_group": "P2_1/m", "property": "orbital make-up of the electronic states", "method": {"name": "r²SCAN, with Löwdin's projections of the states", "program": "our DFT code", "known_error": "In our tests on 61 crystals, our DFT code and VASP agreed within 0.05 eV on a centre and 1 point on a share nine times in ten, but another choice of orbitals often changes a share by 10 to 60% of itself, and typically moves a centre by 0.1 eV, or by 0.3 for an early metal's d and 0.7 for a metal's p."}, "notes": ["Our DFT code projects the states on free atoms' orbitals, made orthogonal by Löwdin's method, and our own script averages over energy, so counts and shares are approximate.", "A shell's centre is the mean energy of the middle 80% of its filled states, over all its element's atoms, and its marks are the means around their 10% and 90% points. Its count includes its share of the bonds, so a formally empty shell has one too.", "Energies are from the Fermi level, and states are counted down to −12 eV, or −17 for La 5d and Al 3p. A shell may have gaps between its marks, so its centre is a mean and needn't be a level. Weight in a distant band can pull a mark far out, and the centre too.", "Densities of states are of both spins, and are converged to about 5%, except beside narrow peaks and in dips. Those at the Fermi level are averaged over about 0.1 eV, so beside a steep edge they take in its tail.", "The rest of the states lies in shells that aren't named, such as most elements' outer s, or in no orbital, as between the atoms. Most metals' empty p shells aren't projected on, so their neighbours' counts and shares take in part of that weight.", "The d shell of La is wide enough to take in part of the neighbours' states, so its weight in the filled states and at the Fermi level can be too high.", "The f shell of La is empty in the free atom, so its count is mixed in from other states, and its weight in the filled states and at the Fermi level depends much on the projection.", "The remaining notes are on the crystal's structure and ground state.", "r²SCAN puts the magnetic metals Cr, Fe and Co too low in energy beside many of their compounds, so one that has been made can seem unstable, most of all where that element is among its competing phases."], "caution": "The crystal's structure or ground state is in some doubt; see the notes after the results.", "values": {"filled_shells": {"La 5d": {"electrons_per_atom": 2.3, "centre_eV": -1.41, "lower_mark_eV": -3.2, "upper_mark_eV": -0.2}, "La 4f": {"electrons_per_atom": 0.2, "centre_eV": -1.13, "lower_mark_eV": -2.2, "upper_mark_eV": -0.2}, "Co 3d": {"electrons_per_atom": 7.9, "centre_eV": -1.67, "lower_mark_eV": -2.2, "upper_mark_eV": -0.9}, "Al 3p": {"electrons_per_atom": 2.1, "centre_eV": -1.18, "lower_mark_eV": -2.2, "upper_mark_eV": -0.3}}, "states_at_the_fermi_level_per_eV_per_atom": 0.97, "mean_states_per_eV_per_atom_in_ranges_from_the_fermi_level": {"−1.5 to 0 eV": 1.16, "−0.3 to 0 eV": 1.01, "0 to 0.3 eV": 0.94, "0 to 1.5 eV": 1.17}, "shares_at_the_fermi_level_percent": {"La 5d": 62, "Al 3p": 11, "Co 3d": 10, "La 4f": 7, "the rest": 11}, "states_at_the_fermi_level_per_eV_per_atom_of_its_element": {"La 5d": 0.9, "La 4f": 0.098, "Co 3d": 0.56, "Al 3p": 0.62}}, "structure": {"cell": {"a": 5.787, "b": 7.118, "c": 8.611, "beta": 102.73}, "sites": [["La", "2e", 0.0992, 0.25, 0.0372], ["La", "2e", 0.7882, 0.25, 0.6063], ["La", "4f", 0.3734, 0.5059, 0.7724], ["Co", "2e", 0.6618, 0.25, 0.9389], ["Al", "2e", 0.231, 0.25, 0.4173]], "relaxed_in": "r²SCAN", "starting_structure": "a calculated one from the Alexandria database"}, "ground_state": {"method": "r²SCAN", "program": "our DFT code", "energy_above_hull_meV_per_atom": 79, "magnetic_order": "ferromagnetic", "kind_of_order_is_decided_in_this_method": false}, "notes_on_the_results": {"notes": ["Within 1.5 eV of the Fermi level the density of states, per eV and atom and averaged over about 0.1 eV, is highest (1.97) at −1.45 eV. It stays above half of that from −2.38 to −0.78 eV, which reaches beyond those 1.5 eV. Within 1.5 eV of the Fermi level it is lowest (0.89) at −0.70 eV.", "The remaining notes are on the crystal's structure and ground state.", "The magnetic order is undecided, since a rougher run with opposed spins, which are slight within the atomic spheres, ended near or below parallel spins and wasn't followed up. DFT often gives a metal weak moments that the real one lacks, so this one's may not be real."]}, "run_times": {"this_property": ["Our DFT code, r²SCAN single point with density of states (12 atoms, 175 k-points, 864-point k-mesh for the density of states, spin-polarised): 2.1 min on 16 vCPUs (AMD EPYC)."]}}